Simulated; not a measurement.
{"formula": "PdAlCr4S8", "space_group": "I-4m2", "property": "phonon spectrum", "method": {"name": "harmonic phonons by finite displacements in r²SCAN", "program": "The DFT code for the forces and phonopy 4.13 for the interpolation, with our own scripts for the force constants and sums", "known_error": "In our tests of r²SCAN on magnetic insulators, mostly with a U, the highest optical frequency at Γ, without any longitudinal shift, was typically 1% from the measured one and at worst 35% (17 crystals), and the entropy, which lacks the spins' part, up to 22% too low (4)."}, "notes": ["The force constants are from frozen waves at 4 distinct wavevectors, on a superlattice that is at least 14 Å across.", "The LO–TO splitting is from Born charges and ε∞ found by perturbation theory with PBEsol+U, on the crystal as relaxed in PBEsol+U, with a U of 2.8 eV on Cr and 3.5 eV on Pd, so the longitudinal modes and the highest frequency are less sure than the rest.", "The optical frequencies at Γ are without the shift of the longitudinal modes.", "The sums over the modes are given whether or not the crystal survives to each temperature, and leave out anharmonicity, thermal expansion and the spins' part.", "An instability between the calculated wavevectors could be missed, as could a weak one to a uniform strain.", "The Debye temperature is that of a Debye spectrum with the same mean frequency, and can lie far from the usual one, which rests on the sound waves.", "The dispersion's lines are in the reciprocal axes of the conventional cell, and run from Γ up to the wave that doubles the primitive cell. A point with * is interpolated, which is least sure for the lowest branches, and can make a real mode imaginary. At ζ = 0 the longitudinal modes have their shift for that direction.", "Wavevectors q are in the reciprocal axes of the conventional cell.", "The remaining notes are on the crystal's structure and ground state.", "r²SCAN can choose the wrong magnetic order, or give one to a crystal that really has none."], "caution": "The crystal's structure or ground state is in some doubt; see the notes after the results.", "structure": {"cell": {"a": 7.176, "c": 9.675}, "sites": [["Pd", "2a", 0, 0, 0], ["Al", "2c", 0, 0.5, 0.25], ["Cr", "8i", 0.2609, 0, 0.3715], ["S", "8i", 0.2303, 0, 0.6222], ["S", "8i", 0.2793, 0, 0.1245]], "relaxed_in": "r²SCAN", "starting_structure": "a guess, made by putting other elements into another crystal's structure, and relaxing or resizing it with learned potentials"}, "values": {"has_imaginary_modes": false, "highest_frequency_cm-1": 431, "optical_frequencies_at_gamma_cm-1": [82, 115, 115, 136, 137, 137, 159, 159, 179, 185, 208, 229, 233, 233, 242, 242, 248, 249, 249, 273, 299, 299, 303, 313, 316, 316, 317, 321, 333, 335, 335, 375, 388, 388, 391, 402, 405, 405, 417], "highest_longitudinal_frequency_at_gamma_cm-1": 419, "frequencies_at_zone_boundary_cm-1": {"q = (1/2, 1/2, 0)": [51, 90, 106, 109, 116, 131, 150, 153, 165, 165, 167, 181, 187, 199, 208, 211, 217, 227, 246, 250, 256, 264, 281, 283, 288, 296, 300, 312, 316, 317, 323, 338, 344, 350, 357, 383, 386, 392, 395, 398, 404, 431], "q = (1/2, 0, 1/2)": [60, 77, 90, 94, 109, 128, 134, 136, 159, 168, 170, 181, 191, 192, 204, 226, 240, 246, 250, 250, 257, 262, 264, 281, 286, 299, 305, 308, 313, 319, 329, 333, 336, 340, 367, 381, 389, 391, 399, 404, 413, 424], "q = (0, 0, 1)": [78, 85, 85, 103, 103, 146, 154, 154, 158, 158, 163, 164, 166, 213, 213, 222, 232, 239, 245, 246, 273, 273, 276, 276, 278, 284, 304, 309, 314, 314, 324, 337, 337, 354, 356, 384, 384, 402, 402, 402, 404, 421]}, "dispersion_cm-1": {"(ζ, 0, 0)": {"ζ = 0": [0, 0, 0, 82, 115, 115, 136, 137, 138, 159, 159, 179, 185, 208, 229, 233, 233, 242, 244, 248, 249, 249, 273, 299, 301, 303, 313, 316, 316, 317, 321, 333, 335, 337, 375, 388, 388, 391, 402, 405, 417, 419], "ζ = 1/2*": [60, 72, 90, 99, 115, 131, 136, 142, 148, 157, 165, 191, 192, 202, 205, 224, 232, 239, 243, 246, 260, 263, 272, 283, 289, 299, 305, 309, 317, 318, 325, 334, 335, 346, 362, 381, 390, 394, 396, 404, 412, 425], "ζ = 1": [78, 85, 85, 103, 103, 146, 154, 154, 158, 158, 163, 164, 166, 213, 213, 222, 232, 239, 245, 246, 273, 273, 276, 276, 278, 284, 304, 309, 314, 314, 324, 337, 337, 354, 356, 384, 384, 402, 402, 402, 404, 421]}, "(ζ, ζ, 0)": {"ζ = 0": [0, 0, 0, 82, 115, 115, 136, 137, 138, 159, 159, 179, 185, 208, 229, 233, 233, 242, 244, 248, 249, 249, 273, 299, 301, 303, 313, 316, 316, 317, 321, 333, 335, 337, 375, 388, 388, 391, 402, 405, 417, 419], "ζ = 1/4*": [43, 53, 89, 95, 115, 117, 137, 140, 149, 161, 163, 181, 189, 201, 225, 227, 236, 236, 241, 243, 252, 254, 275, 290, 294, 301, 306, 314, 316, 319, 321, 331, 341, 342, 366, 386, 388, 388, 398, 405, 411, 426], "ζ = 1/2": [51, 90, 106, 109, 116, 131, 150, 153, 165, 165, 167, 181, 187, 199, 208, 211, 217, 227, 246, 250, 256, 264, 281, 283, 288, 296, 300, 312, 316, 317, 323, 338, 344, 350, 357, 383, 386, 392, 395, 398, 404, 431]}, "(0, 0, ζ)": {"ζ = 0": [0, 0, 0, 83, 115, 115, 136, 137, 137, 159, 159, 179, 185, 208, 229, 233, 233, 242, 242, 248, 249, 249, 273, 299, 299, 306, 313, 316, 316, 317, 321, 335, 335, 338, 375, 388, 388, 401, 405, 405, 411, 417], "ζ = 1/2*": [54, 54, 75, 101, 114, 114, 136, 136, 147, 161, 161, 169, 178, 210, 230, 230, 235, 241, 247, 251, 251, 261, 274, 286, 286, 295, 305, 312, 317, 317, 323, 337, 337, 337, 374, 386, 386, 399, 404, 404, 412, 417], "ζ = 1": [78, 85, 85, 103, 103, 146, 154, 154, 158, 158, 163, 164, 166, 213, 213, 222, 232, 239, 245, 246, 273, 273, 276, 276, 278, 284, 304, 309, 314, 314, 324, 337, 337, 354, 356, 384, 384, 402, 402, 402, 404, 421]}}, "density_of_states": {"bin_width_cm-1": 25, "percent_of_modes": [0, 1, 3, 4, 5, 8, 6, 7, 4, 9, 8, 7, 11, 8, 2, 9, 7, 1]}, "mean_frequency_cm-1": 255, "mean_frequency_by_element_cm-1": {"Pd": 117, "Al": 305, "Cr": 227, "S": 279}, "debye_temperature_of_the_mean_frequency_K": 489, "widest_gap_cm-1": 0, "zero_point_energy_meV_per_atom": 47.4, "vibrational_free_energy_meV_per_atom": {"50 K": 47, "100 K": 45, "200 K": 34, "298 K": 13, "600 K": -90, "1000 K": -285}, "vibrational_entropy_J_per_K_mol_atoms": {"50 K": 1.5, "100 K": 5.9, "200 K": 16.0, "298 K": 24.1, "600 K": 40.3, "1000 K": 52.8}, "isochoric_heat_capacity_J_per_K_mol_atoms": {"50 K": 3.3, "100 K": 10.2, "200 K": 18.7, "298 K": 21.7, "600 K": 24.1, "1000 K": 24.6}, "isochoric_specific_heat_at_298_K_J_per_g_K": 0.509, "mean_on_site_force_constant_N_per_m": {"Pd": 114, "Al": 167, "Cr": 185, "S": 163}, "rms_displacement_along_one_axis_at_298_K_Å": {"Pd": 0.098, "Al": 0.08, "Cr": 0.078, "S": 0.08}, "rms_displacement_along_one_axis_at_0_K_Å": {"Pd": 0.041, "Al": 0.05, "Cr": 0.042, "S": 0.048}, "rms_displacement_by_axis_at_298_K_Å": {"Pd": {"c": 0.127, "perpendicular to c": 0.08}, "Al": {"c": 0.081, "perpendicular to c": 0.079}, "Cr": {"c": 0.079, "perpendicular to c": 0.077}, "S": {"c": 0.081, "perpendicular to c": 0.079}}}, "ground_state": {"method": "r²SCAN", "program": "dft", "energy_above_hull_meV_per_atom": 15, "magnetic_order": "antiferromagnetic"}, "notes_on_the_results": {"notes": ["The zone's boundary is listed only where a wave doubles the cell. The softest mode there has 77% of its kinetic energy on Pd, 12% on S and 10% on Cr. Pd moves furthest.", "The spectrum has no gap wider than 6 cm⁻¹.", "The forces are those of its calculated antiferromagnetic order at 0 K.", "The remaining notes are on the crystal's structure and ground state.", "The crystal's relaxation began in space group F-43m with 14 atoms in the primitive cell, and didn't keep that symmetry.", "Against the structure on which the magnetic orders were first compared, the lowest one's relaxation strains the crystal by up to 3.4% and shifts atoms by up to 0.13 Å.", "Without a U, the gap in r²SCAN of a compound with moments on an open d shell can be several times too narrow."]}, "run_times": {"this_property": ["r²SCAN single point, 60 runs (spin-polarised): from 23 s (28 atoms, 108 k-points) to 1.9 min (56 atoms, 54 k-points) on 16 vCPUs (AMD EPYC), summing to 76 min.", "PBEsol+U single point, 6 runs (28 atoms, 36 k-points, spin-polarised): 22 to 48 s each on 4 vCPUs (AMD EPYC), summing to 3.4 min.", "PBEsol+U single point, 2 runs (28 atoms, spin-polarised): 17 s (96 k-points) and 20 s (128 k-points) on 16 vCPUs (AMD EPYC).", "PBEsol+U search for the lowest filling of the orbitals (28 atoms, 4 k-points, spin-polarised, light settings): 12 s on 4 vCPUs (AMD EPYC).", "PBEsol+U relaxation (28 atoms, 36 k-points, spin-polarised, 7 steps): 21 s on 16 vCPUs (AMD EPYC).", "PBEsol+U single point with band energies, 2 runs (28 atoms, 96 k-points, spin-polarised): 26 s (bands at 3 k-points) and 42 s (bands at 40 k-points) on 16 vCPUs (AMD EPYC).", "PBEsol+U DFPT permittivity and Born charges with their ground state (28 atoms, 96 k-points, further k-points of its own for the field's response, spin-polarised): 4.5 min on 16 vCPUs (AMD EPYC).", "phonopy, phonon spectrum and thermal properties from given force constants (14 atoms): 8 s on 4 vCPUs (Intel Xeon).", "phonopy, phonon density of states from given force constants (14 atoms): 4 s on 4 vCPUs (Intel Xeon).", "phonopy, phonon dispersion from given force constants (14 atoms): 2 s on 4 vCPUs (Intel Xeon).", "Together these used 22 vCPU-hours."]}}